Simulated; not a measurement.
{"formula": "Au8In2Al", "space_group": "C2/m", "property": "relaxed structure and formation energy", "method": {"name": "r²SCAN", "program": "dft", "known_error": "On alloys and other crystals with few anions or none in our tests, it missed measured formation enthalpies by 0.05 eV per atom and volumes by 1.5% on average. Its competing phases and elements may have used any of our builds. Put on one zero, their energies agreed within 0.13 meV per atom in nine of ten, but about one magnetic run in fifty ended in another state."}, "notes": ["The values with spin–orbit coupling rest on a further run, with no atom moved. All the others leave it out.", "The hull is built from a list of measured and predicted phases of these elements, in the same method. Most of those were relaxed by a learned potential and then loosely by DFT, which in a few left the potential's cell as it was.", "In our tests the cohesive energies of 22 transition metals missed by 0.4 eV per atom on average, and a compound carries its elements' errors in proportion.", "The states at the Fermi level are averaged over about 0.1 eV.", "A label such as Au1 counts that element's sites, in the structure's order.", "The formation energy is relative to fcc Au, tetragonal In and fcc Al."], "caution": "Some of these results are doubtful; see the notes after them.", "structure": {"cell": {"a": 16.811, "b": 4.289, "c": 5.889, "beta": 85.18}, "sites": [["Au", "4i", 0.0731, 0, 0.3646], ["Au", "4i", 0.1444, 0, 0.808], ["Au", "4i", 0.2459, 0, 0.1707], ["Au", "4i", 0.4672, 0, 0.243], ["In", "4i", 0.3251, 0, 0.5835], ["Al", "2a", 0, 0, 0]], "relaxed_in": "r²SCAN", "before_relaxation": {"source": "a calculated one from the Alexandria database", "space_group": "C2/m", "cell": {"a": 19.312, "b": 4.163, "c": 5.449, "beta": 92.05}, "sites": [["Au", "4i", 0.0746, 0, 0.4181], ["Au", "4i", 0.1338, 0, 0.927], ["Au", "4i", 0.2685, 0, 0.1863], ["Au", "4i", 0.4644, 0, 0.2463], ["In", "4i", 0.3266, 0, 0.6595], ["Al", "2a", 0, 0, 0]]}}, "values": {"formation_energy_eV_per_atom": -0.172, "energy_above_hull_meV_per_atom": 27, "cohesive_energy_eV_per_atom": 3.42, "band_gap_eV": 0.0, "states_at_fermi_level_per_eV_per_atom": 0.29, "unenhanced_sommerfeld_coefficient_mJ_per_K2_per_mol_of_atoms": 0.69, "density_g_per_cm3": 14.38, "volume_Å3_per_atom": 19.23, "magnetic_order": "none", "formation_energy_with_spin_orbit_eV_per_atom": -0.173, "band_gap_with_spin_orbit_eV": 0.0, "states_at_fermi_level_with_spin_orbit_per_eV_per_atom": 0.3, "dimensions_of_bonding": 3, "is_polar": false, "nearest_neighbours_Å": {"Au–Al": 2.56, "Au–In": 2.78}, "neighbours": {"Au1": "1 Al at 2.56 Å, 2 In at 2.78 Å and 7 Au at 2.82 to 3.18 Å", "Au2": "1 Al at 2.59 Å, 6 Au (3 at 2.84, 2 at 2.88 and 1 at 2.96 Å) and 3 In (2 at 3.16 and 1 at 3.21 Å)", "Au3": "4 In (2 at 2.80, 1 at 2.87 and 1 at 3.60 Å) and 6 Au (3 at 2.84, 2 at 2.94 and 1 at 3.03 Å)", "Au4": "2 Al at 2.61 Å (110° apart), 8 Au at 2.88 to 3.31 Å and 1 In at 2.99 Å", "In": "10 Au (9 at 2.78 to 3.21 and 1 at 3.60 Å) and 2 In at 3.52 Å", "Al": "8 Au (2 at 2.56, 2 at 2.59 and 4 at 2.61 Å) [cube]"}, "lowest_mixture_of_other_formulas": [{"formula": "Au4Al", "space_group": "P2_13", "share_of_atoms": 0.455, "formation_energy_eV_per_atom": -0.212, "structure_is_from": "the Materials Project"}, {"formula": "Au10In3", "space_group": "P6_3/m", "share_of_atoms": 0.338, "formation_energy_eV_per_atom": -0.131, "structure_is_from": "the Materials Project"}, {"formula": "AuIn", "space_group": "Cmcm", "share_of_atoms": 0.208, "formation_energy_eV_per_atom": -0.28, "structure_is_from": "our own calculations"}], "energy_above_that_mixture_meV_per_atom": 27}, "notes_on_the_results": {"notes": ["DFT reaches this structure both by itself and after a learned potential has taken the relaxation's first steps. No distortion of lower symmetry was looked for, except any that an order of spins or orbitals brings, so the crystal may be unstable against one.", "The crystal's relaxation moved far from the starting structure.", "Another structure of this formula, one from Alexandria in space group Immm, lies 8 meV per atom below the crystal. That structure has a formation energy of −0.180 eV per atom and 18.5 Å³ per atom, and is listed with 11 atoms in its primitive cell. On its own mesh of k-points, that structure's gap is zero in r²SCAN.", "No lower state came from starting with parallel spins."]}, "run_times": {"relaxation_and_ground_state": ["The learned potential PET-MAD, first guess at the structure, which DFT may not use (11 atoms): 14 s on 4 vCPUs (AMD EPYC).", "r²SCAN single point, 4 runs (11 atoms): from 19 s (144 k-points, light settings) to 28 s (48 k-points, spin-polarised) on 4 vCPUs (Intel Xeon), summing to 93 s.", "r²SCAN single point, 6 runs (11 atoms): from 7 s to 24 s (both of those: 450 k-points) on 16 vCPUs, summing to 81 s.", "r²SCAN relaxation, 5 runs (11 atoms): from 12 s (80 k-points, 5 steps) to 87 s (450 k-points, 13 steps) on 16 vCPUs (Intel Xeon), summing to 3.9 min.", "r²SCAN single point with band energies (11 atoms, 216 k-points, bands at 316 k-points): 23 s on 16 vCPUs (Intel Xeon).", "r²SCAN single point with density of states (11 atoms, 100 k-points, 800-point k-mesh for the density of states): 16 s on 16 vCPUs (Intel Xeon).", "r²SCAN+SOC single point with density of states (11 atoms, 100 k-points, 800-point k-mesh for the density of states): 75 s on 16 vCPUs (Intel Xeon).", "Together these used 2.0 vCPU-hours."]}}